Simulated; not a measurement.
{"formula": "CaY2F8", "space_group": "P4/mmm", "property": "effective masses", "method": {"name": "r²SCAN without spin–orbit coupling or phonons, as the bare bands' conductivity masses, averaged over each edge's carriers at 300 K", "program": "The DFT code and BoltzTraP2 26.3.1", "known_error": "We have no test on bands as narrow as its holes', whose masses depend strongly on the functional, and whose real carriers often hop as small polarons, while in our tests the electrons' masses of 12 semiconductors were 8% off HSE06's."}, "notes": ["A carrier's mass is the harmonic mean over directions.", "The distance to the next band is the least at one k-point, among the states within 0.1 eV of the edge.", "The remaining notes are on the crystal's structure and ground state.", "The gap of a halide in r²SCAN is typically 25 to 35% too narrow, by our tests."], "caution": "The crystal's structure or ground state is in some doubt; see the notes after the results.", "structure": {"cell": {"a": 5.368, "c": 5.488}, "sites": [["Ca", "1a", 0, 0, 0], ["Y", "2e", 0, 0.5, 0.5], ["F", "8r", 0.2415, 0.2415, 0.27]], "relaxed_in": "r²SCAN", "starting_structure": "a calculated one from the Alexandria database"}, "values": {"electron_mass_mₑ": 2.4, "electron_masses_by_direction_mₑ": {"in the ab plane": 1.9, "along c": 4.7}, "electron_density_of_states_mass_mₑ": 2.4, "effective_density_of_conduction_states_at_300_K_per_cm3": 9e+19, "conduction_bottom_at": "Γ", "distance_to_the_next_conduction_band_eV": 0.23, "hole_mass_mₑ": 3.1, "hole_masses_by_direction_mₑ": {"in the ab plane": 2.5, "along c": 6.8}, "hole_density_of_states_mass_mₑ": 3.2, "effective_density_of_valence_states_at_300_K_per_cm3": 1.4e+20, "valence_top_at": "Γ", "distance_to_the_next_valence_band_eV": 0.17}, "ground_state": {"method": "r²SCAN", "program": "dft", "energy_above_hull_meV_per_atom": 80, "magnetic_order": "none"}, "notes_on_the_results": {"notes": ["The remaining notes are on the crystal's structure and ground state.", "Another structure of this formula, one built by analogy with a form of BaY₂F₈, in space group C2/m, lies 16 meV per atom below the crystal."]}, "run_times": {"this_property": ["r²SCAN single point with band energies, 3 runs (11 atoms, 54 k-points): from 6 s (bands at 19 k-points) to 14 s (bands at 119 k-points) on 4 vCPUs (Intel Xeon), summing to 31 s.", "r²SCAN single point with band energies, 2 runs (11 atoms, 54 k-points, bands at 320 k-points): 7 s each on 16 vCPUs (Intel Xeon).", "BoltzTraP2, band interpolation and Boltzmann transport (11 atoms, 7 bands, 163 irreducible k-points): 4 s on 4 vCPUs (AMD EPYC).", "Together these used 6.1 vCPU-minutes."]}}